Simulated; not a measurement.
{"formula": "Ag2ZnZr2F14", "space_group": "C2/m", "property": "surface energy and band edges", "of": {"face": "(0 0 1)", "termination": "half a plane of F, with AgF2 at 1.08 Å beneath it as cut"}, "method": {"name": "r²SCAN on a slab, with HSE06 for the band edges that are marked so", "program": "dft"}, "notes": ["The cut leaves half of one plane on each side, and a face that ends in a whole plane can have very different values.", "The cut breaks 3.3 Ag–F (2.02 Å) bonds per nm², besides 13.3 Ag–F (2.67 Å) contacts, for the two new faces together.", "The slab is bare and stoichiometric. A learned potential (PET-OMat) chose its cut and starting positions, from which r²SCAN relaxed it, with its middle held.", "The remaining notes are on the crystal's structure and ground state.", "A crystal with this formula and space group has been made, but this one began from another, predicted structure, and needn't have the same arrangement of atoms.", "r²SCAN can choose the wrong magnetic order, or give one to a crystal that really has none."], "caution": "Some of these results are doubtful; see the notes after them.", "values": {"surface_energy_J_per_m2": null, "ionisation_energy_eV": null, "electron_affinity_eV": null}, "structure": {"cell": {"a": 9.022, "b": 6.643, "c": 9.157, "beta": 91}, "sites": [["Ag", "4i", 0.1915, 0, 0.3881], ["Zn", "2a", 0, 0, 0], ["Zr", "4i", 0.392, 0, 0.7947], ["F", "2b", 0, 0.5, 0], ["F", "2c", 0, 0, 0.5], ["F", "4i", 0.1926, 0, 0.8866], ["F", "4i", 0.4011, 0, 0.2872], ["F", "8j", 0.0846, 0.202, 0.1428], ["F", "8j", 0.1835, 0.32, 0.3796]], "relaxed_in": "r²SCAN", "starting_structure": "a calculated one from the Alexandria database", "slab": {"atoms": 114, "thickness_A": 27.5, "surface_cell": {"a": 5.6, "b": 10.94, "gamma": 102.0}}}, "ground_state": {"method": "r²SCAN", "program": "dft", "energy_above_hull_meV_per_atom": 7, "magnetic_order": "antiferromagnetic"}, "notes_on_the_results": {"notes": ["The slab, or the cell that it's set against, may not have kept the crystal's state of spins and orbitals, since the slab has under a quarter of that cell's gap. So its figures are unreliable, and none is given as a value.", "The remaining notes are on the crystal's structure and ground state.", "Without a U, the gap in r²SCAN of a compound with moments on an open d shell can be several times too narrow."], "on_the_method": {"known_error": "None applies, since it gives no value."}}, "run_times": {"this_property": ["The learned potential PET-OMat, first guess at the structure, which DFT may not use (38 atoms): 12 s on 4 vCPUs (AMD EPYC).", "The learned potential PET-OMat, screening and relaxations of candidate slabs, 6 runs: from 14 s (at most 96 atoms) to 17 min (at most 200 atoms, 9 faces) on 16 vCPUs (AMD EPYC), summing to 36 min.", "r²SCAN relaxation in a fixed cell, 9 runs (spin-polarised, cell with vacuum): from 81 s (76 atoms, 6 k-points, 7 steps) to 33 min (190 atoms, 6 k-points, 12 steps) on 16 vCPUs, summing to 69 min.", "r²SCAN relaxation in a fixed cell (114 atoms, 28 k-points, spin-polarised, cell with vacuum, 6 steps): 9.5 min on 32 vCPUs (Intel Xeon).", "r²SCAN single point, 24 runs (spin-polarised): from 18 s (38 atoms, 24 k-points) to 23 min (114 atoms, 40 k-points, cell with vacuum) on 16 vCPUs, summing to 1.9 h.", "r²SCAN single point, 2 runs (114 atoms, 50 k-points, spin-polarised, cell with vacuum): 7.2 to 12 min each on 32 vCPUs.", "r²SCAN single point with band energies, 4 runs (spin-polarised): from 13 s (38 atoms, 16 k-points, bands at 1 k-point) to 13 min (190 atoms, 9 k-points, bands at 14 k-points, cell with vacuum) on 16 vCPUs (AMD EPYC), summing to 32 min.", "HSE06 single point with band energies (38 atoms, 16 k-points, bands at 3 k-points, spin-polarised): 3.3 min on 32 vCPUs (Intel Xeon).", "HSE06 single point (114 atoms, 4 k-points, spin-polarised, cell with vacuum): 12 min on 16 vCPUs (AMD EPYC).", "HSE06 single point, 2 runs (76 atoms, 8 k-points, spin-polarised, cell with vacuum): 18 min each on 32 vCPUs (Intel Xeon).", "Together these used 106 vCPU-hours.", "These runs were for 7 cuts of its faces together."]}}